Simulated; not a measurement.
{"formula": "YMg2Pd", "space_group": "Cmcm", "property": "plasma frequency and Fermi velocity", "method": {"name": "r²SCAN", "program": "The DFT code and BoltzTraP2 26.3.1", "known_error": "In our tests on 28 metals, its plasma frequencies missed the measured ones by 13% in the median and were mostly too high, most of all in the magnets Fe and FeSn, at 1.7 and 2.6 times the measured."}, "notes": ["BoltzTraP2 interpolated the bands from 1367 irreducible k-points. The sums over the Fermi surface are at 300 K, without spin–orbit coupling. The plasma frequency is Drude's, unscreened. All electrons are taken to have one mean free path λ, which isn't calculated. Correlations that make electrons heavier are left out."], "structure": {"cell": {"a": 4.186, "b": 10.139, "c": 8.288}, "sites": [["Y", "4c", 0, 0.0593, 0.25], ["Mg", "8f", 0, 0.35, 0.0537], ["Pd", "4c", 0, 0.7687, 0.25]], "relaxed_in": "r²SCAN", "starting_structure": "a calculated one from the Open Quantum Materials Database"}, "values": {"plasma_frequency_eV": 3.62, "rms_fermi_velocity_1e5_m_per_s": 4.51, "resistivity_times_mean_free_path_1e-16_ohm_m2": 18.7, "lowest_plasma_frequency_eV": 2.81, "highest_plasma_frequency_eV": 4.38, "resistivity_times_mean_free_path_along_best_axis_1e-16_ohm_m2": 13.2, "resistivity_times_mean_free_path_along_worst_axis_1e-16_ohm_m2": 26.6}, "ground_state": {"method": "r²SCAN", "program": "dft", "energy_above_hull_meV_per_atom": 0, "magnetic_order": "none"}, "notes_on_the_results": {"notes": ["The plasma frequency is 4.38 eV along a, 3.50 along c and 2.81 along b, with a root mean square of 3.62. On their own k-mesh, these sums have 0.54 states per eV and atom at the Fermi level.", "The resistivity times λ is 13.2 × 10⁻¹⁶ Ω m² along a, 21.2 along c and 26.6 along b, with a harmonic mean of 18.7."]}, "run_times": {"this_property": ["r²SCAN single point with band energies (8 atoms, 240 k-points, bands at 90 k-points): 17 s on 4 vCPUs (AMD EPYC).", "r²SCAN single point with band energies, 6 runs (8 atoms, 240 k-points): from 9 s (bands at 204 k-points) to 21 s (bands at 1,367 k-points) on 16 vCPUs (AMD EPYC), summing to 85 s.", "BoltzTraP2, band interpolation and Boltzmann transport, 4 runs (8 atoms, 6 bands): from 6 s (560 irreducible k-points) to 13 s (1,367 irreducible k-points) on 4 vCPUs, summing to 33 s.", "Together these used 26 vCPU-minutes."]}}